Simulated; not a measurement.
{"subject": "A step of wet etching: the Si–N bond of Si(CH₃)₃–NHSiH₃, attacked in water by HF₂⁻ with NH₄⁺, with 3 further water molecules", "context": "The cluster is a free molecule that stands for one site of SiCN, with no lattice to hold it. The etchant is met in buffered HF. Clusters and etchants are crossed systematically, so this needn't be a workable etch, and one step's rate isn't a film's etch rate.", "cluster_smiles": "C[Si:1](C)(C)[NH:2][SiH3]", "etchant_smiles": "[F-:3].F.[NH4+]", "numbered_atoms": "1 is the centre, 2 leaves it, and 3 or an atom like it attacks. Protons on N, O, S and halogens are free to move, so the names are of the starting forms.", "total_charge": 0, "method": {"search": "A learned potential (OrbMol-v2), with a correction for the solvent that we fitted to DFT, searched at random for the complexes, intermediates and saddles, with protons passing directly or by way of the other molecules. It kept only paths on which the named etchant breaks the named bond, though a water may bind the centre too, and which leave the cluster's other bonds whole. So an attack by another of the molecules, on another bond or on a capping group may be faster. Most of that search ran on a quicker network that we taught to copy the potential, which then refined the lowest. All structures are closed shells, so no path by way of radicals, or of the solid's own electrons and holes, was searched.", "structures_and_vibrations": "B3LYP-D4 in PySCF, in a C-PCM continuum of water with SMD's radii (but at least 2 Å for metals), then converged the lowest candidates, followed each saddle downhill to both its ends by relaxations in short steps, and gave the vibrations, by differences of its forces. Its basis is def2-SVP on H to F, and def2-TZVP on heavier atoms without the main groups' f functions, with diffuse functions on N, chalcogens and halogens. Every structure, vibration and energy here is from DFT or beyond. ", "energies": "Final energies are single points by PySCF, in the def2-TZVPD basis with density fitting, in SMD's continuum of water at 25 °C, with SMD18's radii for Br and I and at least 2 Å for each metal. Elements past Kr have def2's scalar-relativistic core potentials, and there is no other relativity, no spin–orbit coupling and no counterpoise correction. The second continuum is C-PCM, with 1.2 times the van der Waals radii (1.32 Å for H, and at least 2.4 Å for metals) and no surface tensions. The values in a vacuum are on the same structures. There most ions with two or more negative charges don't bind their last electrons, which only the basis holds in. CCSD(T) is a composite estimate of its basis limit in a vacuum, with ωB97M-V's solvation energy added: Hartree–Fock in quadruple zeta, MP2's correlation extrapolated from triple and quadruple zeta (both by PySCF), and Psi4's DLPNO-CCSD(T) less its local MP2 in triple zeta, with its normal cut-offs, but for a tight one on pairs and looser ones on triples. The bases are jun-cc-pV(n+d)Z for H, B to F and Al to Cl, cc-pwCVnZ for the d block, and aug-cc-pwCVnZ less its highest diffuse shell for the heavier p block, with core potentials from Cu on. The d block's outer cores and the heavier p block's d shells are correlated, and other cores are frozen. On 14 small reactions of ours, the local approximation was 0.014 eV (0.6% of their mean size) from canonical CCSD(T) on average, and at most 0.04 eV (3%), and bound every complex a little too weakly.", "charges_and_bond_orders": "Charges, Wiberg's bond orders (both in intrinsic atomic orbitals) and frontier levels are ωB97M-V's in SMD. Atoms are numbered by their lines in that point's own structure, and angles are in degrees.", "free_energies": "A free energy adds to each method's energy the zero-point and thermal terms of a rigid rotor and harmonic oscillator, with Grimme's free-rotor entropy for soft modes, at 1 mol/L. Each state is the lowest arrangement that was found for it, with no symmetry number or entropy of conformers, so values are for one bond. Changes of conformer and of hydrogen bonds, the moves of protons away from an intermediate's centre or within the reactants' and products' complexes, and a metal's uptake of water are all taken to be fast.", "barriers_and_rates": "The barrier is the largest rise in free energy along the path, from the separate reactants, their complex, or any intermediate that is reached before that rise's top. B3LYP-D4, with estimated thermal terms, judges which minima off the path are so reached. But where such a minimum seemed deep enough to raise the barrier, and its way in lay within about 30 kJ/mol of that top, ωB97M-V at 25 °C settles it for all methods. Every method's barrier is along the path that is lowest by ωB97M-V, which needn't be its own lowest. Rates are Eyring's, with no tunnelling or recrossing. The continuum is that of pure water at 25 °C at every temperature, which is a rough stand-in for a hot or concentrated bath, and its own entropy is counted in the energy. Bringing molecules together costs a gas's entropy here, so a barrier from the separate reactants probably grows too fast with temperature, by roughly 15 kJ/mol in 100 K, and these rates give no reliable activation energy."}, "known_errors": "These calculations missed their check against measurements, in every method. On 31 measured rates of molecules in water, ωB97M-V's barriers are 13 kJ/mol (17%) off on average, which is over a hundredfold in rate. It orders 49 of 53 clearly different pairs of molecules' rates rightly, but its differences are about as far off as the measured ones are large. Against 19 etch rates of Si, Ge and their compounds, each taken as one site's barrier, it's 27 kJ/mol (30%) off, and orders only 16 of 21 clear pairs rightly, so it doesn't predict selectivities. Its 22 activation energies are 30 kJ/mol (51%) too low on average. No molecule tested an oxidation, fluoride's attack on Si, or any bond of Si or Ge but Si–O, and nothing tested HfO₂, ZrO₂, a low-k film or any III–V compound but AlN. For Si–N bonds, ωB97M-V's barriers are 38 kJ/mol (40%) too low on average against six etch rates of silicon nitride, and they wrongly make it faster than silica in dilute HF. In our own tests, three new searches in place of the one, with an earlier and less thorough way of following them up, moved 102 barriers by 4 kJ/mol (6%) on average, 13 of them by over 10, and by at most 26. Converging and vibrating the structures again in a triple-zeta basis on every atom moved 21 smaller cases' barriers by 1.2 kJ/mol (1.4%) on average, and by at most 4. The forces leave out the grid's response. Adding it, on a finer grid, moved 34 structures' free energies by 0.3 kJ/mol on average (0.4% of a typical barrier), and by at most 3.", "separate_reactants": {"about": "The zero of every level is the cluster alone at 1 mol/L, and the etchant together with its waters at 1 mol/L, each in the continuum. That leaves out the coming together of HF₂⁻ and NH₄⁺ from a dilute bath, whose free energy is +11 kJ/mol by ωB97M-V at 1 mol/L, from three waters round each.", "cluster": {"centre": "Si2", "centre's_charge": 1.53, "centre's_neighbours": [{"atoms": "Si2–N5", "group": "NH(Si), which leaves", "length_ang": 1.749, "bond_order": 0.78, "charge": -1.18, "hydrogen_bonds_accepted": 0}, {"atoms": "Si2–C1", "group": "CH₃", "length_ang": 1.871, "bond_order": 0.82, "charge": -0.91, "angle_from_the_leaving_atom": 110}, {"atoms": "Si2–C3", "group": "CH₃", "length_ang": 1.872, "bond_order": 0.82, "charge": -0.91, "angle_from_the_leaving_atom": 110}, {"atoms": "Si2–C4", "group": "CH₃", "length_ang": 1.87, "bond_order": 0.84, "charge": -0.91, "angle_from_the_leaving_atom": 107}], "highest_filled_eV": -9.234, "lowest_empty_eV": 1.017}, "etchant_with_its_waters": {"molecules": "HF₂⁻ + NH₄⁺ + 3 H₂O", "highest_filled_eV": -11.541}}, "mechanism": "direct: no adduct of the new group was found to lie on the path", "lowest_path_found": [{"point": "the reactants' complex", "molecules": "Si₂C₃H₁₄N⁺ + 2 F⁻ + NH₄⁺ + 3 H₂O", "free_energy_at_25_C_kJ_per_mol": {"ωB97M-V": 29.2, "PBE0-D3(BJ)": 23.9, "r²SCAN-D4": 22.8, "LC-ωPBE-D3(BJ)": 22.3, "ωB97M-V in C-PCM": 48.4}, "energy_without_thermal_terms_by_ωB97M-V_kJ_per_mol": -37.3, "centre": "Si2", "centre's_charge": 1.5, "centre's_neighbours": [{"atoms": "Si2–N5", "group": "NH₂(Si), which leaves", "length_ang": 1.842, "bond_order": 0.62, "charge": -0.98, "hydrogen_bonds_accepted": 0}, {"atoms": "Si2–C1", "group": "CH₃", "length_ang": 1.857, "bond_order": 0.88, "charge": -0.9, "angle_from_the_leaving_atom": 106}, {"atoms": "Si2–C3", "group": "CH₃", "length_ang": 1.858, "bond_order": 0.87, "charge": -0.9, "angle_from_the_leaving_atom": 106}, {"atoms": "Si2–C4", "group": "CH₃", "length_ang": 1.855, "bond_order": 0.88, "charge": -0.89, "angle_from_the_leaving_atom": 106}]}, {"point": "saddle 1", "what": "Between the two ends of its descents, Si2–F7 forms and Si2–N5 breaks.", "unstable_mode_per_cm": "90i", "that_mode_mostly_changes": ["Si2–F7"], "free_energy_at_25_C_kJ_per_mol": {"ωB97M-V": 62.3, "PBE0-D3(BJ)": 67.2, "r²SCAN-D4": 62.3, "LC-ωPBE-D3(BJ)": 60.0, "ωB97M-V in C-PCM": 82.3}, "energy_without_thermal_terms_by_ωB97M-V_kJ_per_mol": 1.0, "centre": "Si2", "centre's_charge": 1.48, "centre's_neighbours": [{"atoms": "Si2–N5", "group": "NH₂(Si), which leaves", "length_ang": 1.93, "bond_order": 0.52, "charge": -0.94, "hydrogen_bonds_accepted": 0}, {"atoms": "Si2–C1", "group": "CH₃", "length_ang": 1.864, "bond_order": 0.88, "charge": -0.88, "angle_from_the_leaving_atom": 97}, {"atoms": "Si2–C3", "group": "CH₃", "length_ang": 1.86, "bond_order": 0.88, "charge": -0.89, "angle_from_the_leaving_atom": 101}, {"atoms": "Si2–C4", "group": "CH₃", "length_ang": 1.866, "bond_order": 0.88, "charge": -0.88, "angle_from_the_leaving_atom": 96}, {"atoms": "Si2–F7", "group": "F", "length_ang": 2.569, "bond_order": 0.11, "charge": -0.71, "hydrogen_bonds_accepted": 2, "angle_from_the_leaving_atom": 173}], "other_imaginary_modes_counted_as_real_per_cm": ["15i"]}, {"point": "the products' complex", "molecules": "SiC₃H₉F + SiH₅N + F⁻ + NH₄⁺ + 3 H₂O", "free_energy_at_25_C_kJ_per_mol": {"ωB97M-V": -8.7, "PBE0-D3(BJ)": -8.4, "r²SCAN-D4": -11.8, "LC-ωPBE-D3(BJ)": -5.9, "ωB97M-V in C-PCM": 4.0}, "energy_without_thermal_terms_by_ωB97M-V_kJ_per_mol": -66.6, "centre": "Si2", "centre's_charge": 1.63, "centre's_neighbours": [{"atoms": "Si2–N5", "group": "NH₂(Si), which leaves", "length_ang": 4.105, "bond_order": 0, "charge": -1.01, "hydrogen_bonds_accepted": 1}, {"atoms": "Si2–C1", "group": "CH₃", "length_ang": 1.855, "bond_order": 0.84, "charge": -0.91}, {"atoms": "Si2–C3", "group": "CH₃", "length_ang": 1.855, "bond_order": 0.85, "charge": -0.91}, {"atoms": "Si2–C4", "group": "CH₃", "length_ang": 1.855, "bond_order": 0.85, "charge": -0.91}, {"atoms": "Si2–F7", "group": "F", "length_ang": 1.667, "bond_order": 0.58, "charge": -0.58, "hydrogen_bonds_accepted": 2}]}], "barrier": {"at_25_C_kJ_per_mol": {"ωB97M-V": 62.3, "PBE0-D3(BJ)": 67.2, "r²SCAN-D4": 62.3, "LC-ωPBE-D3(BJ)": 60.0, "ωB97M-V in C-PCM": 82.3}, "range_over_the_methods_kJ_per_mol": 22.3, "that_range_as_percent_of_ωB97M-V's_barrier": 36, "by_ωB97M-V_it_runs": "from the separate reactants to saddle 1", "its_parts_by_ωB97M-V_kJ_per_mol": {"energy_in_a_vacuum": 63.6, "the_continuum": -62.6, "zero_point_energy": 12.2, "thermal_enthalpy": 2.1, "minus_T_times_entropy": 47.0}, "the_same_rise_by_the_structures'_B3LYP-D4_kJ_per_mol": 68.4}, "rates": [{"celsius": 25, "barrier_by_ωB97M-V_kJ_per_mol": 62.3, "log10_of_the_rate_per_second_with_1_mol_per_L_of_etchant_with_its_parts_together": {"ωB97M-V": 1.9, "PBE0-D3(BJ)": 1.0, "r²SCAN-D4": 1.9, "LC-ωPBE-D3(BJ)": 2.3, "ωB97M-V in C-PCM": -1.6}}, {"celsius": 80, "barrier_by_ωB97M-V_kJ_per_mol": 72.0, "log10_of_the_rate_per_second_with_1_mol_per_L_of_etchant_with_its_parts_together": {"ωB97M-V": 2.2, "PBE0-D3(BJ)": 1.5, "r²SCAN-D4": 2.2, "LC-ωPBE-D3(BJ)": 2.6, "ωB97M-V in C-PCM": -0.8}}], "net_reaction": {"about": "That bond's reaction with the neutral reagent, between separate molecules in the continuum with no explicit water, each at 1 mol/L but for water, which is pure. Against eight measured equilibria, ωB97M-V's net reactions are 28 kJ/mol (109%) too favourable for the four in which HF replaces a borate's OH, and 6 (47%) off on average for the rest. Against the NBS tables (Wagman et al., J. Phys. Chem. Ref. Data 11, Suppl. 2, 1982), ωB97M-V in SMD hydrates a lone HF 14 kJ/mol (43%) too weakly, and a water 4 kJ/mol (16%) too strongly, which by itself makes the side with HF too high.", "smiles": "C[Si](C)(C)N[SiH3] + F >> C[Si](C)(C)F + N[SiH3]", "free_energy_at_25_C_kJ_per_mol": {"ωB97M-V": -83.9, "PBE0-D3(BJ)": -78.3, "r²SCAN-D4": -87.9, "LC-ωPBE-D3(BJ)": -78.2, "CCSD(T)": -80.8, "ωB97M-V in C-PCM": -85.0}, "energy_without_thermal_terms_by_ωB97M-V_kJ_per_mol": -78.6}, "starts_in_the_search": 11504, "series": ["Si–NHSiH₃, with NH₂ or CH₃ on the centre, in which what changes is the number of CH₃ groups on the centre", "Si(CH₃)₃–NHSiH₃ with each etchant"], "structures_ang": {"the separate cluster": ["C 1.220 1.126 -1.463", "Si 0.318 -0.114 -0.391", "C 1.239 -1.742 -0.429", "C -1.441 -0.344 -0.982", "N 0.229 0.483 1.251", "Si -1.137 0.736 2.265", "H 2.236 1.312 -1.075", "H 1.318 0.758 -2.498", "H 0.686 2.090 -1.490", "H 1.328 -2.123 -1.461", "H 2.259 -1.625 -0.025", "H 0.721 -2.505 0.175", "H -1.993 -1.062 -0.353", "H -1.440 -0.737 -2.013", "H -1.998 0.608 -0.987", "H 1.128 0.674 1.697", "H -2.109 1.698 1.678", "H -1.903 -0.513 2.536", "H -0.661 1.278 3.564"], "the reactants' complex": ["C 2.934 0.017 -1.507", "Si 1.967 0.423 0.025", "C 2.742 -0.248 1.575", "C 1.556 2.228 0.154", "N 0.353 -0.446 -0.156", "Si 0.271 -2.240 0.013", "F -1.510 0.610 1.453", "F -0.853 0.316 -2.364", "N -3.096 -1.010 -2.041", "O -0.212 1.426 3.580", "O -2.017 2.135 -0.734", "O -3.393 -1.047 0.765", "H 3.910 0.529 -1.474", "H 2.402 0.355 -2.410", "H 3.122 -1.065 -1.597", "H 2.082 -0.099 2.444", "H 3.688 0.283 1.771", "H 2.974 -1.322 1.491", "H 0.936 2.433 1.041", "H 1.015 2.578 -0.738", "H 2.487 2.811 0.244", "H -0.335 -0.029 0.536", "H 1.473 -2.813 -0.624", "H -0.959 -2.691 -0.668", "H 0.233 -2.542 1.457", "H -0.698 1.121 2.769", "H -3.884 -0.512 -2.466", "H -3.051 -1.954 -2.438", "H -2.187 -0.488 -2.236", "H -3.240 -1.073 -1.004", "H 0.686 1.609 3.269", "H -0.071 -0.163 -1.099", "H -1.586 1.549 -1.398", "H -1.869 1.657 0.113", "H -3.195 -1.906 1.167", "H -2.678 -0.434 1.089"], "saddle 1": ["C 1.998 0.662 0.167", "Si 0.533 -0.211 0.919", "C 0.937 -1.313 2.362", "C -1.006 -0.624 -0.052", "N -0.196 1.328 1.827", "Si -1.750 1.244 2.749", "F 1.467 -2.096 -0.556", "F -0.017 1.574 -2.532", "N 1.200 -0.776 -2.804", "O -0.595 2.971 -0.435", "O -2.381 0.775 -3.284", "O 0.014 -4.121 0.090", "H 2.762 -0.056 -0.155", "H 2.443 1.335 0.918", "H 1.696 1.272 -0.697", "H 1.457 -0.737 3.144", "H 0.026 -1.745 2.804", "H 1.592 -2.137 2.047", "H -0.841 -1.424 -0.782", "H -1.792 -0.967 0.643", "H -1.383 0.264 -0.580", "H -0.309 2.040 1.058", "H -1.795 2.421 3.641", "H -2.836 1.280 1.752", "H -1.756 -0.013 3.520", "H -0.054 3.773 -0.472", "H 2.125 -0.621 -3.215", "H 0.726 0.161 -2.652", "H 0.645 -1.326 -3.466", "H 1.307 -1.323 -1.892", "H -0.343 2.443 -1.250", "H 0.542 1.707 2.436", "H -1.481 1.084 -2.987", "H -2.702 0.228 -2.552", "H -0.803 -3.745 0.447", "H 0.568 -3.326 -0.162"], "the products' complex": ["C 1.496 -0.693 0.153", "Si 1.274 -0.002 -1.554", "C 2.482 1.349 -1.955", "C 1.193 -1.302 -2.875", "N -0.787 2.653 0.803", "Si 0.585 3.664 1.155", "F -0.228 0.723 -1.542", "F -2.955 -1.094 1.621", "N -1.055 0.380 2.605", "O -2.358 -1.163 -0.906", "O -1.823 -3.469 1.981", "O -0.987 -3.539 -0.745", "H 0.685 -1.394 0.406", "H 2.453 -1.237 0.218", "H 1.511 0.113 0.904", "H 3.503 0.933 -1.994", "H 2.470 2.143 -1.192", "H 2.260 1.800 -2.935", "H 2.150 -1.849 -2.918", "H 1.014 -0.849 -3.864", "H 0.392 -2.029 -2.673", "H -1.699 3.113 0.848", "H 0.879 4.696 0.123", "H 1.775 2.789 1.283", "H 0.314 4.349 2.442", "H -0.937 1.227 1.990", "H -1.269 0.678 3.561", "H -0.743 2.119 -0.069", "H -0.180 -0.152 2.613", "H -1.846 -0.232 2.223", "H -1.750 -0.426 -1.084", "H -2.602 -1.083 0.059", "H -1.468 -3.618 1.079", "H -2.276 -2.593 1.900", "H -1.432 -2.663 -0.875", "H -0.040 -3.341 -0.789"]}, "run_times": ["search by a learned potential (OrbMol-v2) plus a model of solvation (36 atoms): 973 s on 32 vCPUs (AMD EPYC).", "convergence of saddles, with the descents to their ends, by B3LYP-D4 in C-PCM water, in PySCF, 3 runs (36 atoms): 1,182 to 2,748 s each on 16 vCPUs (AMD EPYC).", "relaxation of the lowest candidates by B3LYP-D4 in C-PCM water, in PySCF, 2 runs (36 atoms): 721 to 780 s each on 16 vCPUs (AMD EPYC).", "vibrations by B3LYP-D4 in C-PCM water, in PySCF, 3 runs (36 atoms): 758 to 1,134 s each on 32 vCPUs (AMD EPYC).", "search by a learned potential (OrbMol-v2) plus a model of solvation, 3 runs (14 to 19 atoms): 19 to 483 s each on 16 vCPUs (AMD EPYC, Intel Xeon).", "relaxation of the lowest candidates by B3LYP-D4 in C-PCM water, in PySCF, 5 runs (2 to 19 atoms): 12 to 205 s each on 4 vCPUs (AMD EPYC).", "vibrations by B3LYP-D4 in C-PCM water, in PySCF, 2 runs (17 to 19 atoms): 161 to 231 s each on 16 vCPUs (AMD EPYC).", "search by a learned potential (OrbMol-v2) plus a model of solvation, 2 runs (2 to 7 atoms): 11 to 22 s each on 4 vCPUs (AMD EPYC).", "vibrations by B3LYP-D4 in C-PCM water, in PySCF, 3 runs (2 to 14 atoms): 7 to 202 s each on 4 vCPUs (AMD EPYC).", "def2-TZVPD single points in PySCF, in four functionals in SMD water, and in ωB97M-V also in C-PCM and a vacuum, 3 runs (36 atoms): 647 to 1,384 s each on 8 vCPUs (AMD EPYC, Intel Xeon).", "def2-TZVPD single points in PySCF, in four functionals in SMD water, and in ωB97M-V also in C-PCM and a vacuum, 5 runs (2 to 19 atoms): 11 to 249 s each on 4 vCPUs (AMD EPYC)."]}